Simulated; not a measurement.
{"formula": "Ni3Al", "space_group": "Pm-3m", "property": "surface energy and work function", "of": {"face": "(1 1 0)", "termination": "half a plane of Ni, with NiAl at 1.25 Å beneath it as cut"}, "method": {"name": "r²SCAN on a slab", "program": "dft", "known_error": "In our r²SCAN tests on four faces of Fe and Ni, work functions were 0.25 to 1.0 eV too low, and Fe's mean surface energy matched measurement; other magnets' are untested."}, "notes": ["The slab was started in the crystal's magnetic order, and no other was tried at the face.", "The surface stress is rough: in our test on one face of a metal, it went from 0.8 to 1.9 N/m with the mesh and the thickness.", "The moments are sizes, for each element's outermost atoms, however deep those lie. Each is within a sphere whose radius is about 0.4 of its atom's shortest bond, so a change in that bond at the face changes the value by that alone.", "The cut leaves half of one plane on each side, and a face that ends in a whole plane can have very different values.", "The cut breaks 34.1 Ni–Al (2.49 Å) and 34.1 Ni–Ni (2.49 Å) bonds per nm², for the two new faces together.", "The slab is bare and stoichiometric. A learned potential (PET-OMat) chose its cut and starting positions, from which r²SCAN relaxed it. A reconstruction may have been missed, and no other thickness was tried.", "The remaining notes are on the crystal's structure and ground state.", "r²SCAN can give a metal moments that are too large, or that the real one lacks, and can choose the wrong order."], "values": {"surface_energy_J_per_m2": 2.46, "work_function_eV": 4.31, "tensile_surface_stress_averaged_over_directions_N_per_m": 1.7, "outer_atoms_move_out_from_slab_middle_A": {"Ni": -0.2}, "moment_within_spheres_of_topmost_atoms_μB": {"Ni": 0.47}, "their_moment_within_spheres_in_the_crystal_μB": {"Ni": 0.36}}, "structure": {"cell": {"a": 3.526}, "sites": [["Ni", "3c", 0, 0.5, 0.5], ["Al", "1a", 0, 0, 0]], "relaxed_in": "r²SCAN", "starting_structure": "a calculated one from the Materials Project", "slab": {"atoms": 40, "thickness_A": 12.5, "surface_cell": {"a": 4.99, "b": 7.05, "gamma": 90.0}}}, "ground_state": {"method": "r²SCAN", "program": "dft", "energy_above_hull_meV_per_atom": 0, "magnetic_order": "ferromagnetic"}, "notes_on_the_results": {"notes": ["Another cut of this face gives 2.51 J/m², as the mean of its two sides."]}, "run_times": {"this_property": ["The learned potential PET-OMat, first guess at the structure, which DFT may not use (4 atoms): 9 s on 4 vCPUs (Intel Xeon).", "The learned potential PET-OMat, screening and relaxations of candidate slabs, 3 runs (at most 96 atoms): from 26 s (1 face) to 82 s (8 faces) on 16 vCPUs, summing to 2.2 min.", "r²SCAN relaxation in a fixed cell, 4 runs (spin-polarised, cell with vacuum, 4 steps): from 38 s (12 atoms, 121 k-points) to 5.9 min (40 atoms, 48 k-points) on 16 vCPUs, summing to 12 min.", "r²SCAN single point, 5 runs (spin-polarised): from 33 s (24 atoms, 121 k-points, cell with vacuum) to 3.5 min (40 atoms, 88 k-points, cell with vacuum) on 16 vCPUs (AMD EPYC), summing to 7.8 min.", "r²SCAN single point, 3 runs (4 atoms, spin-polarised): from 29 s (4,864 k-points) to 87 s (4,576 k-points) on 4 vCPUs (AMD EPYC), summing to 3.1 min.", "Together these used 6.1 vCPU-hours.", "These runs were for 4 cuts of its faces together."]}}